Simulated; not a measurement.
{"formula": "Zr6PdIn", "space_group": "Pm-3", "property": "magnetic ground state among collinear orders", "method": {"name": "r²SCAN", "program": "dft", "known_error": "On metals with no moment on V to Ni or in an f shell in our tests, it told rightly whether a magnet has a net moment or is an antiferromagnet in 4 of 7, gave moments to 7 of 18 that have no magnetic order, and made weak magnets' moments several times too large. Its competing phases and elements may have used any of our builds. Put on one zero, their energies agreed within 0.13 meV per atom in nine of ten, but about one magnetic run in fifty ended in another state."}, "notes": ["The moments are spins alone, and a site's is that within a sphere whose radius is about 0.4 of its atom's shortest bond.", "This is the lowest state found from seven collinear starts."], "caution": "Some of these results are doubtful; see the notes after them.", "values": {"magnetic_order": "ferromagnetic", "kind_of_order_is_decided_in_this_method": false, "net_moment_μB_per_formula_unit": 0.4, "magnetisation_T": 0.027, "site_moments_μB": {"Zr": 0.03}, "spin_polarisation_at_fermi_level_percent": -3}, "structure": {"cell": {"a": 5.551}, "sites": [["Zr", "6f", 0.2444, 0, 0.5], ["Pd", "1a", 0, 0, 0], ["In", "1b", 0.5, 0.5, 0.5]], "relaxed_in": "r²SCAN", "starting_structure": "a calculated one from the Alexandria database"}, "ground_state": {"method": "r²SCAN", "program": "dft", "energy_above_hull_meV_per_atom": 48}, "notes_on_the_results": {"notes": ["Its moments are too faint for the states to be ranked, so the kind of order isn't decided.", "The polarisation is averaged over about 0.1 eV, and is negative since it favours the minority spin.", "DFT often gives a metal weak moments that the real one lacks, so this one's may not be real."]}}